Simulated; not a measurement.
{"formula": "FeC4PH12Br4", "space_group": "F-43m", "property": "orbital make-up of the electronic states", "method": {"name": "r²SCAN+rVV10, with Löwdin's projections of the states", "program": "our DFT code", "known_error": "In our tests on 61 crystals, our DFT code and VASP agreed within 0.05 eV on a centre and 1 point on a share nine times in ten, but another choice of orbitals often changes a share by 10 to 60% of itself, and typically moves a centre by 0.1 eV, or by 0.3 for an early metal's d and 0.7 for a metal's p."}, "notes": ["Our DFT code projects the states on free atoms' orbitals, made orthogonal by Löwdin's method, and our own script averages over energy, so counts and shares are approximate.", "A shell's centre is the mean energy of the middle 80% of its filled states, over all its element's atoms, and its marks are the means around their 10% and 90% points. Its count includes its share of the bonds, so a formally empty shell has one too.", "Energies are from the valence-band top, and states are counted down to −12 eV, or −17 for C 2p, P 3p and Br 4p. A shell may have gaps between its marks, so its centre is a mean and needn't be a level. Weight in a distant band can pull a mark far out, and the centre too.", "The shares of the highest filled and the lowest empty state are means over any states that are degenerate with them. Those within 0.3 eV can differ, since a flatter band nearby can outweigh that state.", "The rest of the states lies in shells that aren't named, such as most elements' outer s, or in no orbital, as between the atoms. Most metals' empty p shells aren't projected on, so their neighbours' counts and shares take in part of that weight.", "These states are calculated without spin–orbit coupling, which would split Br 4p.", "The remaining notes are on the crystal's structure and ground state.", "Without a U, the gap in r²SCAN+rVV10 of a compound with moments on an open d shell can be several times too narrow.", "r²SCAN+rVV10 can choose the wrong magnetic order, or give one to a crystal that really has none."], "structure": {"cell": {"a": 10.947}, "sites": [["Fe", "4a", 0, 0, 0], ["C", "16e", 0.4058, 0.4058, 0.4058], ["P", "4b", 0.5, 0.5, 0.5], ["H", "48h", 0.1515, 0.1515, 0.4638], ["Br", "16e", 0.8763, 0.8763, 0.8763]], "relaxed_in": "r²SCAN+rVV10", "starting_structure": "a calculated one from the Materials Project"}, "values": {"filled_shells": {"Fe 3d": {"electrons_per_atom": 6.1, "centre_eV": -3.59, "lower_mark_eV": -4.4, "upper_mark_eV": -0.9}, "C 2p": {"electrons_per_atom": 3.6, "centre_eV": null, "lower_mark_eV": null, "upper_mark_eV": -3.0}, "P 3p": {"electrons_per_atom": 2.5, "centre_eV": null, "lower_mark_eV": null, "upper_mark_eV": -3.0}, "H 1s": {"electrons_per_atom": 0.6, "centre_eV": -4.57, "lower_mark_eV": -6.4, "upper_mark_eV": -3.1}, "Br 4p": {"electrons_per_atom": 5.5, "centre_eV": -1.29, "lower_mark_eV": -3.1, "upper_mark_eV": -0.3}}, "shares_within_0.3_eV_of_the_valence_band_top_percent": {"Br 4p": 85, "Fe 3d": 13, "the rest": 1}, "shares_within_0.3_eV_of_the_conduction_band_bottom_percent": {"Fe 3d": 81, "Br 4p": 17, "the rest": 2}, "shares_of_the_highest_filled_state_percent": {"Br 4p": 86, "Fe 3d": 12, "the rest": 1}, "shares_of_the_lowest_empty_state_percent": {"Fe 3d": 84, "Br 4p": 14, "the rest": 2}}, "ground_state": {"method": "r²SCAN+rVV10", "program": "our DFT code", "energy_above_hull_meV_per_atom": 0, "magnetic_order": "antiferromagnetic"}, "notes_on_the_results": {"notes": ["Part of C 2p lies far down, among the s bands, which pull its lower mark down to −6.4 eV, and can pull its centre too, which comes out at −4.43 eV, so neither is given as a value.", "Part of P 3p lies far down, among the s bands, which pull its lower mark down to −12.5 eV, and can pull its centre too, which comes out at −6.25 eV, so neither is given as a value."]}, "run_times": {"this_property": ["Our DFT code, r²SCAN+rVV10 single point with density of states (44 atoms, 48 k-points, 245-point k-mesh for the density of states, spin-polarised): 67 s on 16 vCPUs (AMD EPYC)."]}}